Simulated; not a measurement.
{"formula": "V6CrSn", "space_group": "Pm-3", "property": "Bader charges", "method": {"name": "r²SCAN, with Bader's analysis of the density", "program": "our DFT code", "known_error": "In our tests on over 100 crystals, our DFT code's and VASP's mean charges of an element differed by 0.01 e in the median, and by about 0.3 e at most, in perchlorates, where our DFT code's match a calculation with all the electrons."}, "notes": ["A Bader charge is not an oxidation state: in a salt it's usually smaller, and in an alloy it also counts how the atoms share the space.", "Our own script averages the atoms' charges, and gives any maximum of the density on a bond between two like atoms of a non-metal or metalloid to those atoms.", "Electrons between the atoms, as in an electride, count as an atom's unless the density has a maximum there.", "The values leave out spin–orbit coupling.", "The remaining notes are on the crystal's structure and ground state.", "r²SCAN puts the magnetic metals Cr, Fe and Co too low in energy beside many of their compounds, so one that has been made can seem unstable, most of all where that element is among its competing phases.", "r²SCAN can give a metal moments that are too large, or that the real one lacks, and can choose the wrong order."], "structure": {"cell": {"a": 4.835}, "sites": [["V", "6f", 0.2358, 0, 0.5], ["Cr", "1a", 0, 0, 0], ["Sn", "1b", 0.5, 0.5, 0.5]], "relaxed_in": "r²SCAN", "starting_structure": "a guess, made by putting other elements into a known structure and scaling its cell"}, "values": {"mean_charges_e": {"V": 0.31, "Cr": -0.58, "Sn": -1.25}, "mean_basin_volumes_Å3": {"V": 12.7, "Cr": 15.4, "Sn": 21.4}}, "ground_state": {"method": "r²SCAN", "program": "our DFT code", "energy_above_hull_meV_per_atom": 54, "magnetic_order": "ferrimagnetic"}, "run_times": {"this_property": ["Our DFT code, r²SCAN single point with Bader charges (8 atoms, 864 k-points, spin-polarised): 70 s on 4 vCPUs (AMD EPYC)."]}}